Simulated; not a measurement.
{"formula": "Na2ZrBr6", "space_group": "P-31m", "property": "relaxed structure and formation energy", "method": {"name": "r²SCAN+rVV10", "program": "dft", "known_error": "On layered crystals in our tests, it missed measured formation enthalpies by 0.08 eV per atom and volumes by 1.9% on average. Its competing phases and elements may have used any of our builds. Put on one zero, their energies agreed within 0.13 meV per atom in nine of ten, but about one magnetic run in fifty ended in another state."}, "notes": ["A learned potential took the relaxation's first steps, and DFT finished it. No distortion of lower symmetry was looked for, except any that an order of spins or orbitals brings, so the crystal may be unstable against one.", "The hull is built from a list of measured and predicted phases of these elements, in the same method. Most of those were relaxed by a learned potential and then loosely by DFT, which in a few left the potential's cell as it was.", "In our tests the cohesive energies of 22 transition metals missed by 0.4 eV per atom on average, and a compound carries its elements' errors in proportion.", "The formation energy is relative to bcc Na, ω-Zr (lower in r²SCAN+rVV10 than its usual form) and solid Br₂.", "Our list of phases has no other structure of this formula, so none was compared.", "The gap of a halide in r²SCAN+rVV10 is typically 25 to 35% too narrow, by our tests."], "values": {"formation_energy_eV_per_atom": -1.689, "energy_above_hull_meV_per_atom": 0, "cohesive_energy_eV_per_atom": 3.59, "band_gap_eV": 3.11, "gap_is_direct": false, "least_direct_gap_eV": 3.14, "density_g_per_cm3": 3.75, "volume_Å3_per_atom": 30.34, "magnetic_order": "none", "dimensions_of_bonding": 2, "is_polar": false, "nearest_neighbours_Å": {"Zr–Br": 2.64, "Na–Br": 2.92}, "neighbours": {"Na": "6 Br at 2.92 Å [NaBr₆ octahedron, angles 80 to 95°]", "Zr": "6 Br at 2.64 Å [ZrBr₆ octahedron]", "Br": "1 Zr at 2.64 Å and 2 Na at 2.92 Å"}, "lowest_mixture_of_other_formulas": [{"formula": "ZrBr4", "space_group": "P2/c", "share_of_atoms": 0.556, "formation_energy_eV_per_atom": -1.582, "structure_is_by_analogy": true}, {"formula": "NaBr", "space_group": "Fm-3m", "share_of_atoms": 0.444, "formation_energy_eV_per_atom": -1.8, "structure_is_from": "the Materials Project"}], "energy_above_that_mixture_meV_per_atom": -9}, "structure": {"cell": {"a": 7.079, "c": 6.291}, "sites": [["Na", "2c", "1/3", "2/3", 0], ["Zr", "1a", 0, 0, 0], ["Br", "6k", 0.3031, 0, 0.2453]], "relaxed_in": "r²SCAN+rVV10", "before_relaxation": {"source": "a guess, made by putting other elements into another crystal's structure, and relaxing or resizing it with learned potentials", "space_group": "P-31m", "cell": {"a": 7.12, "c": 6.781}, "sites": [["Na", "2c", "1/3", "2/3", 0], ["Zr", "1a", 0, 0, 0], ["Br", "6k", 0.3016, 0, 0.2281]]}}, "notes_on_the_results": {"notes": ["Through its 6 Br, Na shares edges with 3 Na and 3 Zr. Through its 6 Br, Zr shares edges with 6 Na.", "The strongest bonds, judged by their lengths, form layers, and the shortest contact between those is Br–Br at 3.86 Å.", "No moments survive from a start with parallel spins.", "The band gap is indirect, from Γ to L. The least direct gap lies at Γ."]}, "run_times": {"relaxation_and_ground_state": ["The learned potential PET-MAD, first guess at the structure, which DFT may not use (9 atoms): 10 s on 4 vCPUs (Intel Xeon).", "r²SCAN+rVV10 single point (9 atoms, 4×4×4 k-mesh, spin-polarised): 12 s on 4 vCPUs (Intel Xeon).", "r²SCAN+rVV10 relaxation (9 atoms, 4×4×4 k-mesh, 7 steps): 18 s on 4 vCPUs (Intel Xeon).", "r²SCAN+rVV10 relaxation (9 atoms, 150 k-points, 2 steps): 4 s on 16 vCPUs (AMD EPYC).", "r²SCAN+rVV10 single point with band energies, 2 runs (9 atoms, 4×4×4 k-mesh): 9 s (bands at 21 k-points) and 19 s (bands at 49 k-points) on 4 vCPUs (Intel Xeon).", "Together these used 5.6 vCPU-minutes."]}}